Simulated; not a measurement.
{"material": "amorphous N₃₈Si₃₂H₃₀ at 2.261 g/cm³", "nominal_atomic_percent": {"H": 30.0, "N": 38.0, "Si": 32.0}, "how_its_cells_were_made": "Learned potentials (NEPs) cooled 6 melts of about 126 atoms (starting temperature 4000 K) at 8.7 to 8.8 K/ps, at the stated density. Of several coolings of each, the amorphous one of lowest energy was annealed by the learned potential PET-MAD. The amorphous ones were 6 from the NEP fitted to PBEsol. VASP, in r²SCAN+rVV10 without spin, then relaxed each glass's atoms at 0 K. Springs hindered gas molecules from forming while it was hot. The density is an input. So fast a quench leaves far more dangling bonds than a real film has, and the composition may really crystallise or unmix.", "cell": "Number 5 of 6. One cell's values scatter about the glass's.", "atoms_in_the_cell": {"H": 38, "N": 48, "Si": 40}, "structure": {"method": "A learned potential's quench, last relaxed in r²SCAN+rVV10 by our DFT code.", "cubic_cell_side_angstrom": 11.044, "positions_angstrom": {"H": [[7.01, 9.65, 2.1], [5.56, 0.59, 3.48], [8.77, 4.91, 3.82], [10.28, 8.3, 5.63], [1.35, 7.32, 9.09], [3.5, 6.12, 2.26], [3.81, 10.24, 9.93], [7.39, 4.93, 7.64], [2.34, 1.7, 3.07], [1.78, 11.03, 4.22], [8.22, 3.75, 2.54], [6.0, 6.52, 8.98], [1.24, 2.51, 9.55], [0.61, 4.87, 10.35], [6.91, 7.74, 3.08], [4.38, 9.56, 2.76], [7.63, 7.58, 0.65], [4.65, 2.82, 3.09], [8.14, 9.44, 4.59], [10.38, 7.25, 10.84], [4.96, 3.91, 9.24], [4.57, 3.47, 0.88], [2.98, 8.85, 0.3], [10.4, 3.8, 2.63], [6.73, 9.5, 10.74], [3.81, 5.52, 10.86], [10.53, 9.6, 0.41], [10.82, 9.73, 9.54], [0.55, 0.34, 10.48], [3.47, 1.56, 9.74], [9.86, 2.84, 9.62], [1.05, 7.3, 1.05], [8.13, 3.1, 6.86], [2.61, 4.3, 1.74], [5.83, 8.64, 3.93], [5.23, 10.78, 1.02], [3.64, 0.98, 1.2], [10.33, 6.69, 8.56]], "N": [[3.59, 8.94, 2.84], [7.26, 2.88, 10.04], [6.42, 2.57, 5.01], [8.52, 6.79, 5.45], [1.38, 8.38, 4.44], [8.45, 0.86, 3.73], [7.72, 0.69, 0.72], [1.36, 2.29, 0.74], [0.14, 3.8, 7.55], [0.19, 2.37, 5.13], [8.74, 5.33, 10.85], [4.37, 4.33, 6.11], [1.22, 7.83, 1.9], [9.72, 2.1, 10.3], [3.72, 6.77, 4.71], [6.8, 7.08, 9.26], [2.77, 2.69, 7.53], [1.94, 6.17, 6.82], [10.13, 9.41, 2.94], [6.39, 5.16, 0.35], [10.39, 10.6, 5.35], [10.72, 4.9, 5.32], [8.78, 2.66, 6.18], [6.26, 5.43, 4.72], [7.61, 0.26, 6.44], [5.87, 9.72, 7.96], [8.2, 3.12, 1.74], [9.93, 6.49, 2.27], [4.46, 5.77, 2.27], [2.31, 4.1, 4.96], [6.22, 7.7, 3.83], [1.53, 10.59, 1.76], [6.01, 7.61, 6.67], [1.75, 10.96, 5.25], [7.88, 0.26, 8.95], [10.29, 6.51, 7.56], [0.55, 0.96, 7.53], [10.22, 0.89, 1.62], [3.42, 8.41, 8.02], [0.36, 3.94, 2.79], [6.82, 4.13, 7.38], [0.86, 9.03, 7.18], [5.56, 1.7, 8.1], [3.47, 0.07, 7.56], [0.42, 4.96, 0.3], [3.88, 1.54, 5.24], [8.53, 8.77, 7.61], [4.03, 9.47, 5.49]], "Si": [[9.66, 6.11, 4.04], [1.89, 7.69, 7.76], [2.37, 9.07, 1.63], [7.81, 1.53, 5.29], [2.89, 9.98, 8.79], [1.26, 3.9, 1.34], [3.38, 11.04, 5.88], [5.07, 6.25, 3.76], [1.16, 2.48, 8.09], [6.56, 0.27, 7.83], [6.66, 10.4, 0.86], [3.1, 5.5, 5.68], [7.7, 4.0, 0.27], [5.14, 1.86, 4.1], [0.77, 3.81, 4.38], [6.03, 4.1, 5.8], [4.74, 8.81, 6.96], [7.38, 6.45, 10.78], [10.26, 3.35, 6.15], [6.93, 8.32, 8.02], [9.4, 7.65, 6.64], [3.85, 1.56, 8.31], [6.87, 6.91, 5.37], [8.61, 1.43, 2.04], [8.14, 1.37, 10.2], [11.0, 1.47, 0.18], [0.41, 10.33, 8.33], [10.1, 6.02, 0.61], [8.95, 10.56, 7.66], [6.17, 3.21, 8.74], [2.25, 1.13, 1.69], [10.83, 10.31, 1.67], [0.36, 0.85, 5.82], [4.77, 4.93, 0.78], [3.09, 8.39, 4.39], [9.22, 10.32, 4.11], [0.64, 9.4, 5.54], [0.37, 5.41, 6.89], [3.27, 3.02, 5.94], [10.97, 7.76, 3.12]]}}, "density": {"method": "It's an input.", "g_per_cm3": 2.26}, "pressure": {"method": "The static pressure at that density, in r²SCAN+rVV10 by our DFT code.", "known_error": "It was within 1.5 GPa of VASP's in 19 films. It depends on the quench, and isn't a prediction of a deposited film's stress.", "gpa": -0.2}, "thermal_conductivity": {"method": "Calculated by the harmonic theory of Allen and Feldman, in r²SCAN+rVV10 without spin, by our plane-wave PAW DFT code. That relaxed the cell's atoms again at its volume, to 0.003 eV/Å, and found its force constants by perturbation theory, at 500 eV and the k-point (¼, ¼, ¼). They were interpolated to 4×4×4 wavevectors, with the long-ranged forces of the Born charges. A mode's diffusivity sums its couplings to the others by the heat flux, and we gave that sum's delta function a Gaussian's standard deviation of 1.8 meV, which is four spacings of the lower half of the modes. The modes have Bose–Einstein statistics, and the structure is frozen at every temperature. Anharmonicity, the long free paths of sound waves, any electrons' heat and a film's interfaces are left out.", "known_error": "It failed its check, and can read far too low. For 17 films of silicon nitride, silicon and carbon at room temperature, it gave a median 0.7 of the measured value, and 0.4 to 1.0 for eight in ten. It told them apart no better than one constant does. Hydrogenated silicon came out at a third of the measured value, and a bulk diamond-like carbon at under a tenth. Three carbon films read 0.8 to 1.5 at room temperature, and 0.4 to 0.9 at 100 K.", "at_300_k_w_per_m_k": 0.795, "along_x_y_and_z_at_300_k_w_per_m_k": [0.786, 1.04, 0.564], "by_temperature_w_per_m_k": {"100 K": 0.333, "150 K": 0.498, "200 K": 0.623, "250 K": 0.72, "300 K": 0.795, "400 K": 0.901, "500 K": 0.966, "600 K": 1.01}}, "dielectric_response": {"method": "Perturbation theory in r²SCAN+rVV10 by our DFT code, on a shifted 2×2×2 mesh, with the ions' part from the harmonic modes at Γ. One soft mode can dominate that part in a cell.", "known_error": "These weren't checked against measurements, and defect levels in a quenched cell's gap can inflate them. In 16 cells the electronic constant was a median 7% above that of a method in VASP, and the static one 11%.", "electronic_dielectric_constant": 3.63, "static_dielectric_constant": 6.76, "mean_born_charges_e": {"H": -0.17, "N": -2.25, "Si": 2.86}}, "run_times": ["r²SCAN+rVV10 relaxation, perturbation theory with a field and Allen–Feldman sums in our DFT code (126 atoms): 994 s on 16 vCPUs (AMD EPYC)."]}